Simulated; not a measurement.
{"formula": "SrCa2Rh6P6", "space_group": "Immm", "property": "orbital make-up of the electronic states", "method": {"name": "r²SCAN, with Löwdin's projections of the states", "program": "our DFT code", "known_error": "In our tests on 61 crystals, our DFT code and VASP agreed within 0.05 eV on a centre and 1 point on a share nine times in ten, but another choice of orbitals often changes a share by 10 to 60% of itself, and typically moves a centre by 0.1 eV, or by 0.3 for an early metal's d and 0.7 for a metal's p."}, "notes": ["Our DFT code projects the states on free atoms' orbitals, made orthogonal by Löwdin's method, and our own script averages over energy, so counts and shares are approximate.", "A shell's centre is the mean energy of the middle 80% of its filled states, over all its element's atoms, and its marks are the means around their 10% and 90% points. Its count includes its share of the bonds, so a formally empty shell has one too.", "Energies are from the Fermi level, and states are counted down to −12 eV, or −17 for P 3p. A shell may have gaps between its marks, so its centre is a mean and needn't be a level. Weight in a distant band can pull a mark far out, and the centre too.", "Densities of states are of both spins, and are converged to about 5%, except beside narrow peaks and in dips. Those at the Fermi level are averaged over about 0.1 eV, so beside a steep edge they take in its tail.", "The rest of the states lies in shells that aren't named, such as most elements' outer s, or in no orbital, as between the atoms. Most metals' empty p shells aren't projected on, so their neighbours' counts and shares take in part of that weight.", "The empty d shells of Sr and Ca are projected on for the shares, and not for the counts.", "The d shells of Sr and Ca are wide enough to take in part of the neighbours' states, so their weight at the Fermi level can be too high."], "values": {"filled_shells": {"Rh 4d": {"electrons_per_atom": 8.3, "centre_eV": -3.75, "lower_mark_eV": -6.2, "upper_mark_eV": -1.6}, "P 3p": {"electrons_per_atom": 3.7, "centre_eV": -4.94, "lower_mark_eV": -6.9, "upper_mark_eV": -1.3}}, "states_at_the_fermi_level_per_eV_per_atom": 0.56, "mean_states_per_eV_per_atom_in_ranges_from_the_fermi_level": {"−1.5 to 0 eV": 0.36, "−0.3 to 0 eV": 0.53, "0 to 0.3 eV": 0.72, "0 to 1.5 eV": 0.56}, "shares_at_the_fermi_level_percent": {"Rh 4d": 53, "P 3p": 27, "Ca 3d": 8, "Sr 4d": 4, "the rest": 9}, "states_at_the_fermi_level_per_eV_per_atom_of_its_element": {"Sr 4d": 0.32, "Ca 3d": 0.32, "Rh 4d": 0.75, "P 3p": 0.37}}, "structure": {"cell": {"a": 3.952, "b": 10.735, "c": 11.944}, "sites": [["Sr", "2a", 0, 0, 0], ["Ca", "4i", 0, 0, 0.3185], ["Rh", "4h", 0, 0.2217, 0.5], ["Rh", "8l", 0, 0.2606, 0.1673], ["P", "4g", 0, 0.3968, 0], ["P", "8l", 0, 0.355, 0.3414]], "relaxed_in": "r²SCAN", "starting_structure": "a calculated one, made by putting other elements into a structure from the Materials Project or the Crystallography Open Database and relaxing it with the learned potential PET-OMat"}, "ground_state": {"method": "r²SCAN", "program": "our DFT code", "energy_above_hull_meV_per_atom": 72, "magnetic_order": "none"}, "notes_on_the_results": {"notes": ["Within 1.5 eV of the Fermi level the density of states, per eV and atom and averaged over about 0.1 eV, is highest (0.98) at +0.30 eV. It stays above half of that from −0.23 to +0.83 eV. Within 1.5 eV of the Fermi level it is lowest (0.27) at −0.75 eV."]}, "run_times": {"this_property": ["Our DFT code, r²SCAN single point with density of states, 2 runs (15 atoms, 10×10×10 k-mesh, 18×18×18 k-mesh for the density of states): 1.9 to 2.3 min each on 16 vCPUs (AMD EPYC).", "Of these, the runs added for the analysis of the shells (methods run: r²SCAN) used 37 vCPU-minutes.", "Of these, the runs added for the analysis of the Fermi level (methods run: r²SCAN) used 30 vCPU-minutes.", "A calculation may also rest on runs that weren't added for it."]}}